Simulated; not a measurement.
{"formula": "CsCe2CuS4", "space_group": "Cmcm", "property": "magnetic ground state among collinear orders", "method": {"name": "r²SCAN+rVV10", "program": "dft", "known_error": "On compounds of Ce, Yb and the actinides in our tests, it told rightly whether a magnet has a net moment or is an antiferromagnet in 29 of 41, and gave moments to 30 of 43 that have no magnetic order. Its competing phases and elements may have used any of our builds. Put on one zero, their energies agreed within 0.13 meV per atom in nine of ten, but about one magnetic run in fifty ended in another state."}, "notes": ["The moments are spins alone, and a site's is that within a sphere whose radius is about 0.4 of its atom's shortest bond.", "r²SCAN leaves the 4f electron of trivalent Ce at the Fermi level, which can make an insulator a metal. A partly filled 4f shell has several states in r²SCAN, and a calculation can end in one that is up to 0.1 eV per atom above the lowest.", "Beside the open 4f shell of trivalent Ce, Eu or Yb, the gap in r²SCAN+rVV10 usually opens at the 4f levels, and was 4 to 8 times too narrow in our tests on five oxides.", "The moment on Ce is the spin alone, without the orbital moment, which opposes the spin and is usually larger."], "caution": "Some of these results are doubtful; see the notes after them.", "structure": {"cell": {"a": 4.126, "b": 14.438, "c": 14.072}, "sites": [["Cs", "4c", 0, 0.1024, 0.25], ["Ce", "8f", 0, 0.3656, 0.059], ["Cu", "4c", 0, 0.8308, 0.25], ["S", "4a", 0, 0, 0], ["S", "4c", 0, 0.4144, 0.25], ["S", "8f", 0, 0.2574, 0.6112]], "relaxed_in": "r²SCAN+rVV10", "starting_structure": "a calculated one, made by putting other elements into a structure from the Materials Project or the Crystallography Open Database and relaxing it with the learned potential PET-OMat"}, "values": {"magnetic_order": "ferrimagnetic", "kind_of_order_is_decided_in_this_method": false, "net_moment_μB_per_formula_unit": 1.0, "magnetisation_T": 0.056, "site_moments_μB": {"Ce": [0.99, -1.0]}, "list_of_orders": [{"order": "spins opposed in none of the Ce–Ce pairs at 4.13 Å, all at 4.22 Å, none at 4.26 Å, all at 5.37 Å and all at 5.90 Å", "energy_meV_per_magnetic_atom": -0.7}, {"order": "spins opposed in all of the Ce–Ce pairs at 4.13 Å, none at 4.22 Å, half at 4.26 Å, all at 5.37 Å and all at 5.90 Å", "energy_meV_per_magnetic_atom": -0.6}, {"order": "spins opposed in none of the Ce–Ce pairs at 4.13 Å, all at 4.22 Å, all at 4.26 Å, all at 5.37 Å and all at 5.90 Å", "energy_meV_per_magnetic_atom": -0.5}, {"order": "the ground state's order (spins opposed in none of the Ce–Ce pairs at 4.13 Å, half at 4.22 Å, half at 4.26 Å, half at 5.37 Å and half at 5.90 Å)", "energy_meV_per_magnetic_atom": -0.4}, {"order": "parallel spins", "energy_meV_per_magnetic_atom": 0}]}, "ground_state": {"method": "r²SCAN+rVV10", "program": "dft", "energy_above_hull_meV_per_atom": 0}, "notes_on_the_results": {"notes": ["By their coarse meshes of k-points, the list's energies can be several meV off.", "The lowest orders that were compared lie within 1 meV per magnetic atom of each other, so in this method the crystal would order only below about 10 K, if at all, unless other pairs of spins couple more strongly.", "The magnetic order is undecided, since the lowest states are too close to rank with confidence. One of them has opposed spins and no net moment, and the values are for another. Spins are parallel out to 4.13 Å, and opposed in half of the Ce–Ce pairs at 4.22 Å and in half at 4.26 Å. The pairs that S bridges at over 140° are Ce–S–Ce at 5.37 Å (151°) and 5.90 Å (180°), half opposed.", "This is the lowest state found from 15 collinear starts. The list's distances and energies, per Ce, are from rougher runs with fewer k-points, on the structure relaxed from parallel spins. With the full k-points, and relaxed only where that promised a gain, this state lies 0.7 meV per Ce below parallel spins. Relaxing this order promised next to no gain, so its structure is the one to which the parallel start relaxed. The order that is lowest in the list has no final run to set against this one, so the pattern of the opposed spins is in doubt. The gap depends on the order: in r²SCAN+rVV10 and on the same k-points, another state, with opposed spins and no net moment, has a gap that is 0.10 eV wider. The list leaves out further states, from −0.4 up."]}}